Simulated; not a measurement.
{"formula": "Ca2CoPdO5", "space_group": "Cmc2_1", "property": "Bader charges", "method": {"name": "r²SCAN+U (U = 2.3 eV on Co), with Bader's analysis of the density", "program": "our DFT code", "known_error": "In our tests on over 100 crystals, our DFT code's and VASP's mean charges of an element differed by 0.01 e in the median, and by about 0.3 e at most, in perchlorates, where our DFT code's match a calculation with all the electrons."}, "notes": ["Sites are numbered by element in the order of the structure's list, and are given only where an element's atoms differ by 0.05 e or more.", "A Bader charge is not an oxidation state: in a salt it's usually smaller, and in an alloy it also counts how the atoms share the space.", "Our own script averages the atoms' charges, and gives any maximum of the density on a bond between two like atoms of a non-metal or metalloid to those atoms.", "The remaining notes are on the crystal's structure and ground state.", "In our tests on oxides, the gap in r²SCAN with a U missed measured ones by 0.5 eV on average, and was about as often too wide as too narrow.", "r²SCAN+U can choose the wrong magnetic order, or give one to a crystal that really has none."], "caution": "The crystal's structure or ground state is in some doubt; see the notes after the results.", "values": {"mean_charges_e": {"Ca": 1.58, "Co": 1.31, "Pd": 1.38, "O": -1.17}, "charges_of_unlike_sites_e": {"O1": -1.13, "O2": -1.02, "O3": -1.01, "O4": -1.28, "O5": -1.39}, "mean_basin_volumes_Å3": {"Ca": 11.2, "Co": 9.9, "Pd": 11.5, "O": 12.1}}, "structure": {"cell": {"a": 3.183, "b": 13.846, "c": 9.478}, "sites": [["Ca", "4a", 0, 0.1113, 0], ["Ca", "4a", 0, 0.1248, 0.4039], ["Co", "4a", 0, 0.4777, 0.2236], ["Pd", "4a", 0, 0.2217, 0.6848], ["O", "4a", 0, 0.079, 0.6523], ["O", "4a", 0, 0.2749, 0.0485], ["O", "4a", 0, 0.2893, 0.32], ["O", "4a", 0, 0.3724, 0.6967], ["O", "4a", 0, 0.4979, 0.4232]], "relaxed_in": "r²SCAN+U (U = 2.3 eV on Co)", "starting_structure": "a calculated one from the Alexandria database"}, "ground_state": {"method": "r²SCAN+U", "program": "our DFT code", "energy_above_hull_meV_per_atom": 76, "magnetic_order": "antiferromagnetic"}, "notes_on_the_results": {"notes": ["The remaining notes are on the crystal's structure and ground state.", "The crystal's relaxation moved far from the starting structure."]}, "run_times": {"this_property": ["Our DFT code, r²SCAN+U single point with Bader charges (36 atoms, 100 k-points, spin-polarised): 2.2 min on 16 vCPUs (AMD EPYC)."]}}